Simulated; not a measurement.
{"property": "adsorption energy", "adsorbate": "Mo(C6H6)2", "adsorbate_name": "bis(benzene)molybdenum", "adsorbate_formula": "C12H12Mo", "surface": "α-cristobalite SiO₂(101) with 4.9 single silanols per nm²", "series": ["Adsorption of compounds of Mo on α-cristobalite SiO₂(101) with 4.9 single silanols per nm², changing the ligands", "Adsorption of Mo(C6H6)2 on hydroxylated crystalline oxides, changing the oxide", "Adsorption of Mo(C6H6)2 on the metals, nitrides and oxides that meet in selective deposition, changing the surface"], "definition": "The energy of the slab with one adsorbate, less those of the relaxed clean slab and the free adsorbate, so that a negative one means binding. It has no zero-point, thermal or spin–orbit term.", "method": "Plane-wave PAW DFT, with a dipole correction and Gaussian smearing of 0.01 eV, extrapolated to none. r²SCAN+rVV10 relaxed the slabs at a cutoff of 570 eV with the Γ point. rev-vdW-DF2, RPBE-D3, HSE06-D3 and ωB97M-V are self-consistent single points on those structures, at 510 eV (570 for ωB97M-V). D3 is the dftd3 library's, with zero damping for RPBE and Becke–Johnson damping for HSE06. The free adsorbate is in a box, at Γ, relaxed from a conformer that the learned potential OrbMol chose. The DFT code's cutoffs are the middle of a smooth edge, and its single points have its search for lower electronic states. The slab's runs have no spin, and that with the adsorbate was tested for a magnetic state.", "slab": "The slab was cut from the bulk crystal, with two sheets of tetrahedra. Its lowest layers are held at the bulk's places, and their cut bonds are capped with H. Its top was annealed with the learned potential PET-MAD-S 1.6, and r²SCAN+rVV10 then chose among several forms. Its cell has 64 O, 32 Si and 16 H, and one adsorbate on one side, which is 0.61 per nm².", "search": "The learned potential PET-MAD with D3 and another learned potential proposed poses from 240 starts and 48 further moves. DFT took a few steps in 14 trials, and went on to relax 3. The search was for the whole molecule, and didn't look for its reactions, whose products may lie much lower. A further search with PET-MAD, from 80 more starts, let the molecule's ligands slip on its metal, and DFT's trials include its best whole poses. Starts were put in contact, so a barrier may lie between the gas and a structure here.", "known_errors": "Against 14 measured energies of small molecules on hydroxylated silica, r²SCAN+rVV10 failed our check. It missed them by 0.51 eV on average (95% of their mean), mostly binding too strongly, and changes between like cases by 0.30 eV (326%). The other methods' errors in the energies were 83% in rev-vdW-DF2, 78% in RPBE-D3, 101% in HSE06-D3 and 93% in ωB97M-V. All but one of those cases set a powder against the best site of a small patch of glass, which has deep hollows and strained Si. They leave out additions across a Si–O bond, by a rule made after the first results. On quartz, the one crystal, r²SCAN+rVV10's error was 5%. None of those adsorbates had Mo. In 76 adsorptions of molecules on silicon and, less often, its oxide and nitride, mostly weak ones, the mean differences from our values corrected to CCSD(T) were 8% (0.05 eV) for r²SCAN+rVV10, 10% for rev-vdW-DF2, 12% for ωB97M-V, 15% for RPBE-D3 and 17% for HSE06-D3. In 70 random cases, two searches that were at least as thorough as this one differed by over 0.05 eV in five (by up to 1.2 eV, or about 50%), and in a sixth only one of them found a minimum with the molecule whole. So a lower structure is missed in a few per cent or more. In 25 cases, 1.3 to 2 times the area moved the energy by 0.02 eV on average (1%), and 0.19 at most. In 27 cases on nine crystalline faces, a slab half as thick again moved it by 0.01 eV on average (1%) and 0.08 at most, but on rutile TiO₂(110) the thickness moved it by up to 0.3 eV (12%).", "adsorption_energy_eV": {"r²SCAN+rVV10": -0.84, "rev-vdW-DF2": -0.71, "RPBE-D3": -0.76, "HSE06-D3": -0.92, "ωB97M-V": -0.91}, "agreement": "The 5 functionals agree on the sign. They span 0.21 eV, or 25% of r²SCAN+rVV10's value.", "log10_of_the_desorption_rate_per_s": {"about": "Only an estimate, which takes the binding energy for the barrier. Its prefactor of 1e16 per second is assumed, and could be off by two or three powers of ten. Each 0.1 eV of error in the energy is about another, and r²SCAN+rVV10 mostly binds too strongly, so the true rate is probably higher, and may lie outside the range. A reaction may come first.", "150 °C": {"r²SCAN+rVV10": 6, "range_over_the_functionals": [5, 8]}, "300 °C": {"r²SCAN+rVV10": 9, "range_over_the_functionals": [8, 10]}}, "in_r²SCAN+rVV10": {"geometry": {"about": "A bond here is a distance within 0.4 Å of the sum of two covalent radii, or 0.3 Å with H.", "binding": "No atom of it is within bonding distance of the surface, and it has no ordinary hydrogen bond.", "pair_that_comes_nearest_to_a_bond_ang": {"adsorbate Mo to surface H": 2.8}, "height_of_its_lowest_C_over_the_outermost_O_ang": 0.93, "its_most_changed_bonds_free_and_adsorbed_ang": {"Mo–C": [[2.277, 2.316], [2.277, 2.309], [2.277, 2.3], [2.276, 2.293]]}, "largest_move_in_the_slab_but_for_H_ang": {"O": 0.25}, "shortest_distance_to_its_periodic_images_ang": 7.91}, "parts_of_the_energy_eV": {"straining_the_slab": 0.16, "straining_the_adsorbate": 0.06, "joining_the_two_in_those_shapes": -1.06}, "rVV10's_term_within_the_whole_eV": -0.46, "bader_charges_e": {"net_on_the_adsorbate's_atoms": 0.07}, "dipole_of_the_free_adsorbate_debye": 0.0, "shift_of_the_vacuum_level_on_adsorption_eV": -0.5, "other_relaxed_structures": [{"binding": "No atom of it is within bonding distance of the surface, and it has no ordinary hydrogen bond.", "energy_from_the_same_zero_eV": -0.79}], "structure": {"about": "In Å, from the slab's nearest atom, with z along the outward normal.", "cell_ang": [[12.857, 0.0, 0.0], [-2.052, 12.692, 0.0], [0.0, 0.0, 29.0]], "adsorbate": ["Mo -0.59 -1.72 2.13", "C 0.86 -2.06 3.85", "C 1.13 -0.78 3.32", "C 1.46 -0.64 1.96", "C 1.48 -1.78 1.11", "C 1.20 -3.06 1.64", "C 0.89 -3.20 3.01", "H 0.60 -2.17 4.90", "H 1.10 0.09 3.97", "H 1.70 0.34 1.55", "H 1.74 -1.67 0.07", "H 1.21 -3.93 0.99", "H 0.66 -4.18 3.42", "C -2.19 -1.87 0.51", "C -2.33 -2.97 1.39", "C -2.50 -2.74 2.78", "C -2.52 -1.42 3.29", "C -2.38 -0.32 2.41", "C -2.22 -0.54 1.02", "H -2.05 -2.04 -0.55", "H -2.28 -3.98 1.02", "H -2.58 -3.58 3.46", "H -2.62 -1.25 4.36", "H -2.40 0.69 2.80", "H -2.16 0.30 0.35"], "nearest_atoms_of_the_slab": ["H 0.00 0.00 0.00", "O -1.72 -5.74 -0.47", "O 0.95 -1.59 -2.29", "H -4.63 -2.45 0.22", "O -1.41 -0.64 -2.62", "O -3.91 -0.67 -1.80", "O 0.22 0.53 -0.80", "H 3.94 -0.25 -0.33", "O 4.09 -2.70 -0.79", "O -2.75 -4.10 -2.21", "O 3.81 0.70 -0.39", "O -0.17 -3.97 -1.78", "H -4.23 -5.85 -0.40", "O -2.68 1.60 -2.40", "H -1.49 -6.68 -0.43", "Si -2.85 0.04 -2.79", "Si -1.43 -4.97 -1.88", "Si 0.11 -0.21 -2.24", "Si 0.86 -3.15 -2.72", "O 2.34 -3.75 -2.49", "O -5.39 -2.34 -0.35", "Si -5.15 -1.71 -1.83", "H 4.95 -2.82 -0.37", "H -2.37 3.65 -0.50", "H 0.25 2.95 -0.33", "Si 3.89 -3.39 -2.25", "O -3.29 3.67 -0.82", "O -4.91 -2.86 -2.95"]}}, "orbital_levels_from_the_vacuum_eV": {"about": "A thin slab's edges differ from a thick crystal's, and may be those of either face. An empty level within 1.2 eV of the vacuum is left out.", "r²SCAN+rVV10": {"clean_slab_over_the_whole_zone": {"highest_filled": -8.31, "lowest_empty": -1.59}, "free_adsorbate": {"highest_filled": -3.15, "lowest_empty": -1.27}, "with_the_adsorbate_on_the_mesh": {"highest_filled": -3.36, "lowest_empty": -1.41, "shares_of_those_on_the_adsorbate": [0.96, 0.97]}}, "HSE06": {"clean_slab_over_the_whole_zone": {"highest_filled": -9.17, "lowest_empty": -1.4}, "free_adsorbate": {"highest_filled": -3.77}, "with_the_adsorbate_on_the_mesh": {"highest_filled": -3.93, "shares_of_those_on_the_adsorbate": [0.97]}}}, "runs_below": "They are those on the slab with its adsorbate, and any that ran out of memory. The references' had like inputs, and are left out with their warnings. The first steps were stopped after six on purpose, which the DFT code can call a failure.", "run_times": ["relaxations with a learned potential, and not DFT (137 atoms): 44 s on one shared H100.", "search for poses with the learned potential PET-MAD-S 1.6.0 and D3, 2 runs (137 atoms): 2,026 to 2,493 s each on 16 vCPUs (AMD EPYC).", "r²SCAN+rVV10 first steps from several poses in the DFT code, 4 runs (137 atoms): 171 to 449 s each on 8 vCPUs (AMD EPYC).", "r²SCAN+rVV10 relaxation, 3 runs (137 atoms): 45 to 186 s each on 8 vCPUs (AMD EPYC).", "run in the DFT code that needed more memory, 2 runs: 132 to 173 s each on 8 vCPUs (AMD EPYC).", "r²SCAN+rVV10 single point, 2 runs (137 atoms): 141 to 186 s each on 16 vCPUs (AMD EPYC).", "rev-vdW-DF2 and RPBE single points (137 atoms): 55 s on 8 vCPUs (AMD EPYC).", "HSE06 single point (137 atoms): 20 s on one H200.", "ωB97M-V single point (137 atoms): 29 s on one H200."]}